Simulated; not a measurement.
{"formula": "V2GaC", "space_group": "P6_3/mmc", "property": "core-level shift in X-ray photoemission", "of": {"line": "Ga 2p", "reference": "gallium, in space group 64"}, "method": {"name": "r²SCAN without spin–orbit coupling, with a core electron lifted to the Fermi level on one atom in a supercell of 72 atoms, and the valence electrons relaxed (ΔSCF). Our own script subtracts the reference crystal's result", "program": "VASP 6.6.1", "known_error": "In our tests on 43 lines of metals it missed the measured shifts by 0.3 eV on average, and Pd's and Pt's in intermetallics were about 0.6 too high."}, "notes": ["A positive shift is a higher binding energy than the reference's. The initial-state part is from the level's depth in the ground state, and the screening part is positive where the hole is screened less well than in the reference. Satellites, vibrations and surfaces are left out.", "The level's depth is from the crystal's own cell, and the screening part from two runs of the supercell with the same settings, with the hole and without. There the hole's atom is a species of its own, and the others may have softer PAW files.", "The reference was calculated at its measured structure."], "structure": {"cell": {"a": 2.916, "c": 12.786}, "sites": [["V", "4f", "1/3", "2/3", 0.586], ["Ga", "2c", "1/3", "2/3", 0.25], ["C", "2a", 0, 0, 0]], "relaxed_in": "r²SCAN", "starting_structure": "a calculated one from the Materials Project"}, "values": {"binding_energy_from_the_fermi_level_eV": 1116.16, "binding_energy_shift_eV": -0.24, "initial_state_part_eV": -0.3, "screening_part_eV": 0.06, "counted_from": "the Fermi level", "reference_counted_from": "the Fermi level"}, "ground_state": {"method": "r²SCAN", "program": "our DFT code", "energy_above_hull_meV_per_atom": 0, "magnetic_order": "none"}, "run_times": {"this_property": ["VASP, r²SCAN ground state with its core levels, 2 runs: 92 s (8 atoms, 1,156 k-points) and 2.0 min (4 atoms, 2,700 k-points) on 16 vCPUs (AMD EPYC).", "VASP, r²SCAN ΔSCF core-level binding energy from a ground state and a core-hole run, 2 runs: 2.7 min (32 atoms, 36 k-points) and 14 min (72 atoms, 48 k-points) on 16 vCPUs.", "Together these used 5.4 vCPU-hours.", "Its runs, timed or not, include those on its reference."]}}